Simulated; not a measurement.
{"stack_from_the_bottom_up": "Ir(111) | about 3 C atoms per nm² | Ir(111)", "subject": "The electrical resistance and the adhesion of a join that holds foreign atoms, such as an etch, a precursor or the air leaves, as at the floor of a via in a chip's wiring.", "series": ["Conductors on both sides of about 3 C atoms per nm² (what changes is the conductor)", "C between two crystals of Ir(111) (what changes is its amount)", "About 3 foreign atoms per nm² between two crystals of Ir(111) (what changes is their element)"], "method": {"structure": "Plane-wave PAW r²SCAN in our DFT code, at 0 K, with a smooth cutoff centred on 570 eV and no spin–orbit coupling. The slab has 91 atoms and 58 Å², with vacuum beyond it and a dipole correction. Its crystals share one plane lattice, at which each bulk was relaxed along the normal. Each lead's outer planes keep that bulk's spacing, and the upper ones move as one block. The rest was relaxed with 12 k-points in the plane and 0.2 eV of Gaussian smearing, without spin.", "search": "The learned potentials PET-MAD-XS and PET-MAD proposed forms, in 1,215 relaxations and short anneals. Those varied each crystal's translation and twin, the foreign atoms' places, and the number of each lead's atoms at its face (by whole formula units), which come from or go to its bulk. 3 of 4 independent searches ended within 0.01 J/m² of PET-MAD's lowest. r²SCAN relaxed 14 forms, and the lowest that kept both leads' crystals whole is given, whose start PET-MAD had put 0.04 J/m² over its own. The faces, their orientation and the repeat were chosen, and the foreign atoms were kept at the join and from forming a gas's molecules, so their loss wasn't tried.", "resistance": "Landauer transmission at zero bias between two semi-infinite perfect crystals, from plane-wave PAW DFT in our DFT code, in r²SCAN, PBEsol, LAK (the meta-GGA of Lebeda, Aschebrock and Kümmel) and PBEsol+SOC (with spin–orbit coupling), all on one structure. The junction's potential comes from a slab of 181 atoms, with about 15 Å or more of each crystal, k-points that span 38 Å or more, a Gaussian smearing of 0.1 eV and no search for lower electronic states. Each crystal's potential comes from a bulk run of its own. The plane waves fade out smoothly around 570 eV in r²SCAN, 390 eV in PBEsol, 570 eV in LAK and 390 eV in PBEsol+SOC. The conductance per area, G, is averaged over the electrons' energies at 300 K, with the atoms at rest, and is summed over 100 inequivalent k-points in r²SCAN, on a fixed mesh of 14×14. With G₁ and G₂ the perfect crystals' ballistic conductances, the specific resistance is 1/G − (1/G₁ + 1/G₂)/2, a formula that takes the arriving electrons' directions to be randomised. 1 fΩ m² is 10⁻¹⁵ Ω m².", "adhesion": "The work of separation is the least that was found for a cut at the join, with the foreign atoms free to take any place on either face, so a fast crack may need more. The leads' atoms only relax after each such move, though that can rebuild a face. None comes from or goes to the bulk on parting, so the faces keep any vacancies of the join. The potentials relaxed 810 partings, and r²SCAN their best 6. Those came from two independent searches, whose works agreed within 0.01 J/m². They tried other places for the foreign atoms only in cuts that ran among them or within about a plane of the nearest, though then from any depth, and only relaxed the other cuts. Each half keeps the stack's plane lattice, and was shaken and relaxed by r²SCAN, with no other search for reconstructions. The energies are single points with 28 k-points and 0.15 eV of smearing, extrapolated to none, each with a search for lower electronic states, which tries other magnetic orders in r²SCAN only. PBEsol and RPBE use r²SCAN's structures, scaled evenly to their own mean volume of the two leads."}, "checks_and_errors": {"resistance": "This method missed its lab check. On sharp joins of 27 pairs of elemental metals, the main method differed from the resistances measured in cold, mostly sputtered multilayers by a factor of 1.8 on average, with 16 too high, and several off by over threefold. A magnet counted by a quarter of the sum of its two spins' resistances. Without the 4 pairs that mix most in those samples the mean factor was 1.6. Where two pairs' measurements differ by over 75%, it ordered them rightly 83% of the time. Through a layer of h-BN it was many orders of magnitude under the one measurement, whose transferred sheet may not have been in clean contact. We found no usable measurement for a conducting liner, a residue or a compound's join. As a second code, SIESTA with TBtrans repeated 88 of our smaller junctions in PBEsol, on the same structures and by the same formula. Of those, 53 had a liner or residue, and 81 were drawn at random. It gave no result on 2 more. It hadn't finished 2 more. Our DFT code's whole resistance differed from SIESTA's by a median 1.9%, and by at most 17%.", "adhesion": "Works of adhesion missed our lab check, on 12 similar pairs, nearly all with Cu. Clean cells at 0 K differed from the measurements, most of which were made hot, by 99% of their size on average (10 too high).", "our_tests_of_these_stacks": "In 12 stacks, longer leads with refined k-points moved the resistance by under 4%, but by 9% through graphene. In eight, denser k-points moved the work by under 1%. The structure is far less sure. Nearly tied forms have differed twofold in resistance. In ten such joins a repeat of 1.6 to 2 times the area, with nearly the same amount, changed the resistance by a median 11% and by up to 33%. It changed the work by a median 11% and by up to 43%, except that the weakest join's doubled. Those changes include any misses of the searches. In 12 drawn at random, a search of twice the effort from another seed ended over 0.01 J/m² lower twice and higher twice, by up to 0.09 J/m² (about 4% of a typical work). ", "limits": "A join with foreign atoms is in the lowest form that was found with the conductors' faces free to rearrange, and not as a process would leave it. Leads of one conductor are aligned or twinned, so their clean join has no ordinary grain boundary and little or no resistance, whereas two conductors' has its own. The repeat is too small for wide islands. Semilocal functionals can make an oxide or a halide conduct too well."}, "layers_in_r²SCAN": {"lower Ir": {"crystal": "fcc", "surface_cells": 9, "principal_strains_in_the_plane_percent": [0.0, 0.0], "strain_along_the_normal_percent": 0.0}, "C": {"atoms": {"C": 2}, "atoms_per_nm2": 3.5, "range_of_their_heights_A": 0.76}, "upper Ir": {"crystal": "fcc", "surface_cells": 9, "principal_strains_in_the_plane_percent": [0.0, 0.0], "strain_along_the_normal_percent": 0.0, "least_angle_between_its_closest_rows_and_those_of_the_crystal_below_deg": 0, "orientation": "the lower lead's"}, "the_conductor's_atoms_at_the_join_beyond_two_perfect_faces": -1}, "resistance": {"by_method": {"r²SCAN": {"specific_resistance_fOhm_m2": 0.162, "conductance_per_fOhm_m2": 1.45, "perfect_crystal's_ballistic_conductance_per_fOhm_m2": 1.9, "percent_of_channels_reflected": 23.5, "change_in_the_resistance_on_every_other_k_point_percent": 3.3}, "PBEsol": {"specific_resistance_fOhm_m2": 0.158, "conductance_per_fOhm_m2": 1.459, "perfect_crystal's_ballistic_conductance_per_fOhm_m2": 1.9, "percent_of_channels_reflected": 23.0, "change_in_the_resistance_on_every_other_k_point_percent": 5.7}, "LAK": {"specific_resistance_fOhm_m2": 0.169, "conductance_per_fOhm_m2": 1.416, "perfect_crystal's_ballistic_conductance_per_fOhm_m2": 1.86, "percent_of_channels_reflected": 23.9, "change_in_the_resistance_on_every_other_k_point_percent": 3.6}, "PBEsol+SOC": {"specific_resistance_fOhm_m2": 0.178, "conductance_per_fOhm_m2": 1.37, "perfect_crystal's_ballistic_conductance_per_fOhm_m2": 1.81, "percent_of_channels_reflected": 24.3, "change_in_the_resistance_on_every_other_k_point_percent": 3.0}}, "range_across_methods_as_percent_of_their_mean": 11.9, "what_it_adds_to_a_via_of_10_by_10_nm_in_r²SCAN_ohm": 1.62}, "adhesion": {"the weakest cut": {"work_of_separation_J_m2": {"r²SCAN": 4.46, "PBEsol": 4.87, "RPBE": 3.6}, "C_atoms_on_each_half": {"lower": 1, "upper": 1}, "outer_layers_of_each_relaxed_half_ending_at_its_face": {"lower": "9 Ir / 8 Ir / 1 C", "upper": "9 Ir / 9 Ir / 1 C"}, "work_functions_of_the_parted_faces_in_r²SCAN_eV": {"lower half": 5.58, "upper half": 5.6}}}, "the_last_work_in_two_codes_by_r²SCAN_on_the_relaxation's_k_points_J_m2": {"VASP": 4.46, "our DFT code": 4.45}, "other_low_forms": [{"r²SCAN_energy_over_the_given_form_J_m2": 0.017, "r²SCAN_specific_resistance_fOhm_m2": 0.17}, {"r²SCAN_energy_over_the_given_form_J_m2": 0.068, "r²SCAN_specific_resistance_fOhm_m2": 0.181}], "with_copper_for_comparison": {"Cu(111) | about 3 C atoms per nm² | Cu(111)": {"specific_resistance_fOhm_m2": {"r²SCAN": 0.305, "PBEsol": 0.303, "LAK": 0.311}, "work_of_separation_J_m2": {"r²SCAN": 2.79, "PBEsol": 2.99, "RPBE": 1.94}}}, "bonds_and_charges_in_r²SCAN": {"C": {"its_atoms": {"C": {"atoms": 2, "mean_bader_charge_e": -0.34}}, "their_neighbours": {"C-C": {"shortest_A": 1.46, "within_1.82_A": {"for_each_atom": 1.0, "mean_A": 1.46}}, "C-Ir": {"shortest_A": 2.02, "within_2.6_A": {"for_each_atom": 3.5, "mean_A": 2.09}}}, "the_leads'_atoms_within_its_range_of_heights": {"Ir": {"atoms": 8, "mean_bader_charge_e": 0.05}}, "the_leads'_atoms_that_it_touches_beyond_that_range": {"Ir": {"atoms": 3, "mean_bader_charge_e": 0.09}}}, "the leads' deeper relaxed planes": {"lower Ir": {"Ir": {"atoms": 18, "mean_bader_charge_e": 0.0}}, "upper Ir": {"Ir": {"atoms": 16, "mean_bader_charge_e": 0.0}}}, "net_bader_charge_e_per_nm2": {"C": -1.2}}, "notes": ["From the bottom up, the repeat's layers of atoms around the C are 9 Ir / 9 Ir / 8 Ir + 2 C (over 0.8 Å) / 9 Ir / 9 Ir, with 2.2, 2.3, 2.2 and 2.2 Å between their mean heights. Those foreign atoms have 1 bond to each other. The plane there that the fewest bonds between the leads' atoms cross has 89% as many as in the lower crystal, counting a bond as fading from 2.8 to 3.13 Å."], "structure": {"about": "The relaxed slab. Its first 18 atoms and its next 18 are perfect crystal, which the lower and the upper lead continue.", "cell_A": [[8.1564, 0.0, 0.0], [-4.0782, 7.0637, 0.0], [0.0, 0.0, 34.0]], "atoms_A": [["Ir", 2.719, 3.139, 8.72], ["Ir", 1.359, 5.494, 8.72], ["Ir", 4.078, 0.785, 8.72], ["Ir", 5.438, 3.139, 8.72], ["Ir", 4.078, 5.494, 8.72], ["Ir", 6.797, 0.785, 8.72], ["Ir", 0.0, 3.139, 8.72], ["Ir", -1.359, 5.494, 8.72], ["Ir", 1.359, 0.785, 8.72], ["Ir", 1.359, 3.924, 6.5], ["Ir", 0.0, 6.279, 6.5], ["Ir", 2.719, 1.57, 6.5], ["Ir", 4.078, 3.924, 6.5], ["Ir", 2.719, 6.279, 6.5], ["Ir", 5.438, 1.57, 6.5], ["Ir", -1.359, 3.924, 6.5], ["Ir", -2.719, 6.279, 6.5], ["Ir", 0.0, 1.57, 6.5], ["Ir", 0.008, 4.653, 24.251], ["Ir", -1.351, 7.008, 24.251], ["Ir", 1.367, 2.299, 24.251], ["Ir", 2.727, 4.653, 24.251], ["Ir", 1.367, 7.008, 24.251], ["Ir", 4.086, 2.299, 24.251], ["Ir", 5.446, 4.653, 24.251], ["Ir", 4.086, 7.008, 24.251], ["Ir", 6.805, 2.299, 24.251], ["Ir", 1.367, 3.868, 26.471], ["Ir", 0.008, 6.223, 26.471], ["Ir", 2.727, 1.514, 26.471], ["Ir", 4.086, 3.868, 26.471], ["Ir", 2.727, 6.223, 26.471], ["Ir", 5.446, 1.514, 26.471], ["Ir", -1.351, 3.868, 26.471], ["Ir", -2.711, 6.223, 26.471], ["Ir", 0.008, 1.514, 26.471], ["Ir", 6.807, 0.783, 15.364], ["Ir", 5.47, 3.176, 15.297], ["Ir", 4.066, 5.479, 15.378], ["Ir", 1.353, 0.798, 15.38], ["Ir", -0.005, 3.147, 15.379], ["Ir", -1.367, 5.499, 15.384], ["Ir", 4.086, 0.893, 15.412], ["Ir", 2.684, 3.166, 15.349], ["Ir", 1.351, 5.486, 15.365], ["Ir", 5.432, 1.559, 13.151], ["Ir", 4.074, 3.92, 13.14], ["Ir", 2.713, 6.277, 13.153], ["Ir", 0.001, 1.569, 13.153], ["Ir", -1.354, 3.935, 13.137], ["Ir", -2.719, 6.28, 13.154], ["Ir", 2.723, 1.561, 13.158], ["Ir", 1.352, 3.93, 13.137], ["Ir", -0.005, 6.283, 13.142], ["Ir", 4.078, 2.351, 10.92], ["Ir", 2.718, 4.709, 10.916], ["Ir", 5.436, -0.003, 10.915], ["Ir", -1.36, 2.35, 10.92], ["Ir", -2.72, 4.709, 10.913], ["Ir", -0.001, -0.002, 10.92], ["Ir", 1.36, 2.347, 10.919], ["Ir", -0.001, 4.695, 10.929], ["Ir", 2.717, -0.002, 10.917], ["Ir", -4.051, 7.011, 17.597], ["Ir", 6.797, 2.339, 17.61], ["Ir", 5.372, 4.591, 17.567], ["Ir", 2.732, 0.065, 17.628], ["Ir", 1.353, 2.348, 17.588], ["Ir", 0.0, 4.681, 17.596], ["Ir", 1.389, 7.003, 17.604], ["Ir", 2.704, 4.644, 17.573], ["Ir", -2.715, 6.222, 19.812], ["Ir", 0.011, 1.5, 19.824], ["Ir", -1.342, 3.896, 19.834], ["Ir", -0.007, 6.227, 19.833], ["Ir", 2.66, 1.504, 19.886], ["Ir", 1.36, 3.87, 19.8], ["Ir", 2.733, 6.21, 19.819], ["Ir", 5.452, 1.515, 19.835], ["Ir", 4.061, 3.791, 19.741], ["Ir", -1.354, 5.441, 22.05], ["Ir", 1.357, 0.725, 22.066], ["Ir", 0.003, 3.089, 22.048], ["Ir", 1.368, 5.442, 22.048], ["Ir", 4.097, 0.738, 22.053], ["Ir", 2.732, 3.093, 22.044], ["Ir", 4.081, 5.431, 22.047], ["Ir", 6.814, 0.72, 22.07], ["Ir", 5.448, 3.085, 22.059], ["C", 4.163, 1.472, 17.346], ["C", 4.771, 2.557, 18.102]]}, "run_times": ["r²SCAN relaxation of a bulk crystal, in our DFT code (1 atoms): 6 s on 8 vCPUs (AMD EPYC).", "r²SCAN relaxation of the bulk crystals on their common plane lattice, in our DFT code (1 atoms): 10 s on 8 vCPUs (AMD EPYC).", "search for the stack's forms with the learned potentials PET-MAD-XS and PET-MAD, 4 runs (91 to 92 atoms): 1,073 to 2,187 s each on 16 vCPUs (AMD EPYC, Intel Xeon).", "r²SCAN relaxation of the stack, in our DFT code, 14 runs (90 to 92 atoms): 16 to 36 s each on one H200.", "r²SCAN single point of a strained bulk crystal, in our DFT code (1 atoms): 11 s on 8 vCPUs (AMD EPYC).", "r²SCAN single point, in our DFT code, 4 runs (54 to 91 atoms): 59 to 65 s each on one H200.", "search for the weakest cut with the learned potentials PET-MAD-XS and PET-MAD, 2 runs (91 atoms): 153 to 188 s each on 16 vCPUs (AMD EPYC, Intel Xeon).", "r²SCAN relaxation of one of the parted halves, in our DFT code, 6 runs (54 to 55 atoms): 11 to 20 s each on one H200.", "r²SCAN relaxation of one of the parted halves, in our DFT code, 6 runs (36 to 37 atoms): 80 to 121 s each on 16 vCPUs (AMD EPYC).", "PBEsol relaxation of a bulk crystal, in our DFT code (1 atoms): 5 s on 8 vCPUs (AMD EPYC).", "PBEsol single point, in our DFT code, 2 runs (54 to 91 atoms): 31 to 33 s each on one H200.", "RPBE relaxation of a bulk crystal, in our DFT code (1 atoms): 5 s on 8 vCPUs (AMD EPYC).", "RPBE single point, in our DFT code, 2 runs (54 to 91 atoms): 18 to 35 s each on one H200.", "r²SCAN single point, in our DFT code (37 atoms): 643 s on 16 vCPUs (AMD EPYC).", "PBEsol single point, in our DFT code (37 atoms): 304 s on 16 vCPUs (AMD EPYC).", "RPBE single point, in our DFT code (37 atoms): 365 s on 16 vCPUs (AMD EPYC).", "r²SCAN transmission in our DFT code, 3 runs (181 atoms): 103 to 107 s each on one H200.", "PBEsol transmission in our DFT code (181 atoms): 73 s on one H200.", "LAK transmission in our DFT code (181 atoms): 105 s on one H200.", "PBEsol+SOC transmission in our DFT code (181 atoms): 357 s on one H200."]}